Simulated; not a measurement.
{"formula": "ZnIn2GeO6", "space_group": "R3", "property": "Pockels effect", "method": {"name": "r²SCAN perturbation theory for χ⁽²⁾, the Raman tensors, the Born charges and the vibrations at Γ, in a clamped cell at 0 K and at low optical frequency", "program": "The DFT code, with our own scripts for combining those by Veithen, Gonze and Ghosez's formula", "known_error": "In our tests on ten bulk crystals with gaps over 1.5 eV in r²SCAN, a main entry was typically 16% from the measured one and 0.6 to 1.3 times it, but three or four times off against films of AlN and GaN, and other entries were rougher."}, "notes": ["r is in Voigt's notation, with x along a and z along c. Symmetry gives the entries that aren't listed, and all change sign in the inverted crystal.", "Each largest value is over all polarisations of the light and directions of the field. The field's sense, which isn't given, is the one that makes r positive, and its parts' signs follow that.", "A field E changes the refractive index n by −n³rE/2.", "r²SCAN can make the gap of an oxide of Zn far too narrow and the electrons' response too large, as in our tests it made ZnO's d₃₃ three times what Zu et al. (arXiv:2304.14532) measured.", "The remaining notes are on the crystal's structure and ground state.", "The gap of an oxide of Zn, Cd, In or tetravalent Sn in r²SCAN is often half the real one."], "values": {"largest_r_pm_per_V": 3.61, "largest_n3r_pm_per_V": 32.8, "largest_n3r_over_the_permittivity_along_the_field_pm_per_V": 1.79, "of_the_largest_r": {"light_polarised": "at θ = 70° from z and φ = −14° from x", "field": "at θ = 17° from z and φ = 1° from x", "electrons_part_pm_per_V": 0.31, "ions_part_pm_per_V": 3.3, "clamped_permittivity_along_the_field": 19.8, "vibrations_that_give_most": [{"frequency_cm-1": 213, "part_pm_per_V": 1.92, "kinetic_energy": "51% on In and 40% on O"}, {"frequency_cm-1": 108, "part_pm_per_V": 1.45, "kinetic_energy": "56% on Zn and 27% on In"}]}, "of_the_largest_n3r_over_the_permittivity": {"light_polarised": "at θ = 66° from z and φ = −15° from x", "field": "at θ = 46° from z and φ = 1° from x", "refractive_index": 2.082, "r_pm_per_V": 3.17, "electrons_part_pm_per_V": 0.45, "ions_part_pm_per_V": 2.72, "clamped_permittivity_along_the_field": 16.0, "vibrations_that_give_most": [{"frequency_cm-1": 213, "part_pm_per_V": 1.37, "kinetic_energy": "51% on In and 40% on O"}, {"frequency_cm-1": 108, "part_pm_per_V": 1.06, "kinetic_energy": "56% on Zn and 27% on In"}]}, "r_pm_per_V": {"r13": -3.48, "r33": -3.17, "r51": -0.69, "r11": -0.62, "r22": -0.32, "r41": 0.19}, "electrons_parts_pm_per_V": {"r13": -0.24, "r33": 0.33, "r51": -0.26, "r11": -0.33, "r22": -0.12, "r41": 0.0}, "ions_parts_pm_per_V": {"r13": -3.24, "r33": -3.5, "r51": -0.43, "r11": -0.28, "r22": -0.2, "r41": 0.19}, "refractive_indices_for_light_polarised": {"across c": 2.091, "along c": 2.038}}, "structure": {"cell": {"a": 5.274, "c": 13.934}, "sites": [["Zn", "3a", 0, 0, 0], ["In", "3a", 0, 0, 0.2237], ["In", "3a", 0, 0, 0.7317], ["Ge", "3a", 0, 0, 0.5191], ["O", "9b", 0.0188, 0.726, 0.6114], ["O", "9b", 0.0468, 0.34, 0.1192]], "relaxed_in": "r²SCAN", "starting_structure": "a calculated one from the Alexandria database"}, "ground_state": {"method": "r²SCAN", "program": "dft", "energy_above_hull_meV_per_atom": 45, "magnetic_order": "none"}, "notes_on_the_results": {"notes": ["The electrons' response keeps r²SCAN's own gap, which is about 2.1 eV on its k-mesh, though a mesh can miss the band edges. The cell is clamped, as above its acoustic resonances, so the part that a piezoelectric strain adds is left out.", "The product n³r is largest for about the same light and field as r."]}, "run_times": {"this_property": ["r²SCAN DFPT Raman tensors and χ⁽²⁾ with their ground state (10 atoms, 5×5×5 k-mesh, 6×6×6 k-mesh for the density and further k-points of its own for the field's response): 4.1 min on 16 vCPUs (Intel Xeon).", "r²SCAN DFPT Γ-point phonons, permittivity and Born charges with their ground state (10 atoms, 5×5×5 k-mesh, further k-points of its own for the field's response): 45 s on 16 vCPUs (Intel Xeon).", "Together these used 78 vCPU-minutes."]}}